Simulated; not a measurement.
{"formula": "Cs4Ce3PuSe8", "space_group": "R-3m", "property": "magnetic ordering temperature, exchange couplings and magnons", "method": {"name": "r²SCAN linear response, with a classical Monte Carlo", "program": "The DFT code and UppASD 6.0.2", "known_error": "Our tests had too few crystals with such spins to give its error."}, "notes": ["These values belong to the calculated collinear order, which may well not be the real one, and another order would have others.", "Because of the f moments of Ce and Pu, none of the figures below is given as a value.", "The spins are turned slightly, with all the electrons free to relax, and the energy is mapped on E = −Σ J e·e over pairs of unit vectors, so a positive J favours parallel spins.", "The response is on a k-mesh of 64 points, with 172 empty bands and a smearing of 0.05 eV.", "The Curie–Weiss temperature is much rougher than an ordering temperature, and can have the wrong sign where couplings compete.", "The remaining notes are on the crystal's structure and ground state.", "r²SCAN leaves the 4f electron of trivalent Ce at the Fermi level, which can make an insulator a metal. A partly filled 4f shell has several states in r²SCAN, and a calculation can end in one that is up to 0.1 eV per atom above the lowest.", "A partly filled 5f shell has several states in r²SCAN, and a calculation can end in one that is up to 0.1 eV per atom above the lowest, with another gap and another ranking of the magnetic orders.", "r²SCAN puts the filled 5f levels of plutonium too high and the empty ones too low, so the real gap may be much wider than r²SCAN's.", "r²SCAN+rVV10 can choose the wrong magnetic order, or give one to a crystal that really has none."], "caution": "Some of these results are doubtful; see the notes after them.", "values": {"curie_temperature_K": null}, "structure": {"cell": {"a": 8.785, "c": 24.88}, "sites": [["Cs", "3a", 0, 0, 0], ["Cs", "9e", 0.5, 0, 0], ["Ce", "9d", 0.5, 0, 0.5], ["Pu", "3b", 0, 0, 0.5], ["Se", "6c", 0, 0, 0.2308], ["Se", "18h", 0.168, 0.832, 0.1035]], "relaxed_in": "r²SCAN+rVV10", "starting_structure": "a calculated one from the Alexandria database"}, "ground_state": {"method": "r²SCAN+rVV10", "program": "dft", "energy_above_hull_meV_per_atom": 1, "magnetic_order": "ferrimagnetic", "kind_of_order_is_decided_in_this_method": false}, "notes_on_the_results": {"notes": ["In this calculation it is an insulator, with a gap of 0.37 eV. That is judged on a k-mesh, between whose points so narrow a gap may close. Its spins are Ce 1.00 and Pu 4.98 μB, with what they induce around them. Spin–orbit coupling is left out, and the functional describes the f moments of Ce and Pu badly, so what follows may be far from the truth.", "The chief couplings in meV, each with the first atom's number of such neighbours and how their spins lie: Ce–Ce −0.14 (4 at 4.39 Å, 67% opposed), +0.03 (4 at 7.61 Å, 67% opposed); Ce–Pu +0.97 (0.667 at 4.39 Å, opposed), +0.63 (1.33 at 4.39 Å, parallel), +0.05 (0.667 at 7.61 Å, opposed), +0.01 (1.33 at 7.61 Å, parallel).", "All of one atom's couplings add up to: Ce +0.22, Pu +0.64 meV. In such a sum each counts as positive where it favours this order. The model fades them out between 7 and 14 Å, and each sum is of the faded ones, though the chief couplings are given whole. Pairs that the crystal's symmetry relates have different couplings in this order, which no Heisenberg model on a rigid lattice would give. The couplings are therefore averaged, and then add up to: Ce +0.56, Pu +1.65 meV. In the model, parallel spins lie 0.55 meV per spin below this order, with the structure held.", "Cooled in UppASD, the model ends in another collinear order, 0.55 meV per spin below this order. That gain is 56.9% of the cooled state's energy. In that state the Ce–Pu pairs at 4.39 Å that are opposed in this order have a mean cosine of +1.00, and the Ce–Ce pairs at 4.39 Å that are opposed in this order have a mean cosine of +1.00. That is for the averaged couplings. With those that were calculated, a small turn lowers this order's energy markedly, so a canted state or another order may lie lower.", "In a classical Monte Carlo (UppASD) the cooled state orders at 4.0 K, against 9.6 K in mean field. That state isn't the collinear order that was calculated. Couplings from small turns may not hold so far from the calculated order, so they suggest only that turning some spins would lower it. In one direction its order has next to no stiffness, since its layers or chains are hardly coupled or since couplings cancel, and a lone layer or chain of such spins never quite orders. So the Monte Carlo's figure is only an estimate: the temperature at which the order spreads across the finite sample that was simulated, or across one of its layers. Whether and where the real crystal orders would depend on its anisotropy and on quantum fluctuations, which are left out. The Curie–Weiss temperature is +6.6 K for these classical spins. In a ferrimagnet the Curie–Weiss temperature describes only the susceptibility far above the transition, and says little about the transition itself.", "In our tests this response put near neighbours' couplings up to about 4 meV too far in favour of the order that it started from. With couplings as weak as these, that can decide whether the order is stable, and raise its temperature and its magnons' energies and speeds.", "With the same couplings, quantum spins that all had one S would have mean-field and Curie–Weiss temperatures (S + 1)/S times as large as these classical ones. But the model's moments differ in size, and if the real spins do too, no such factor holds.", "The remaining notes are on the crystal's structure and ground state.", "The ground state's moments on plutonium are the spins alone, without the orbital moments that spin–orbit coupling brings. The real moments on plutonium, and their order, may be quite different, or they may vanish.", "The magnetic order is undecided, since the lowest states are too close to rank with confidence."]}, "run_times": {"this_property": ["r²SCAN single point (16 atoms, 3×3×3 k-mesh, spin-polarised, light settings): 1.8 min on 4 vCPUs (AMD EPYC).", "r²SCAN single point with exchange couplings (16 atoms, 4×4×4 k-mesh, spin-polarised): 5.9 min on 32 vCPUs (AMD EPYC).", "UppASD, classical Heisenberg Monte Carlo temperature scan with the model's ground state (4 spins and 180 couplings per cell, supercells of some thousands of spins): 38 s on 16 vCPUs (Intel Xeon).", "Together these used 3.4 vCPU-hours."]}}